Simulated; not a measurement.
{"material": "amorphous SiO₂/largely crystalline HfO₂ with an oxide layer of 75% In and 25% V", "family": "dipole layers between amorphous silica and largely crystalline hafnia", "design": {"dopant": "In", "codopant": "V", "share": 25}, "added_cations_1e14_per_cm2": {"In": 5.44, "V": 1.81}, "method": "Learned potentials made this structure. NEP89 quenched the two films, and PET-MAD relaxed them, and then, with every mass set to 25 u, melted the middle of the stack at 5000 K, held it at 3200 K for 4.5 ps, cooled it to 1400 K in 9 ps and then to 100 K, and relaxed it. r²SCAN at 500 eV (PAW, Γ point, dipole correction) then relaxed it for up to 12 steps, towards 0.12 eV/Å. Atoms tagged 0 stayed where the potentials put them, and those tagged 2 moved as one body. The undoped stacks' and crystalline oxides' values were calculated beforehand in the DFT code, with the same PAW files. A threshold shift is the vacuum step of a blank, which is the same stack with a layer of HfO₂, less this stack's.", "check_against_measurements": "This method missed its check: for six elements, differences between mean shifts were 0.32 V off, where 0.25 was allowed and predicting no change gives 0.44. That supports a large change's direction, and not its size. The other quantities are unchecked. No measured shift was compared for In. No measured shift was compared for V.", "limits": "There is no silicon channel, gate metal or fixed charge, and the layer was put at the interface by hand. The potentials have no explicit long-range electrostatics. PET-MAD's energies favour large dipoles more than r²SCAN's do, so it probably exaggerates differences between layers. The slab's free faces can set its gap. The melt's height is fixed by an assumed volume for each oxide, which the added thickness mostly repeats.", "note": "This is one small glass. Its step scatters from glass to glass by 0.6 to 1.2 V, depending on the layer, so only the mean of many is a prediction. A state's shares are as the DFT code divides it among the atoms, and another division would give other shares.", "zero_of_the_shifts": "The blank only adds HfO₂ to HfO₂, which should shift nothing, yet its vacuum step lies 0.26 ± 0.05 V from that of the stack with no layer, for an unknown cause. So the zero of these shifts is unsure by about that much, and those from the blank were mostly more negative than the measured ones. This layer's mean shift is negative from the blank and positive from the stack with no layer, so the calculation doesn't show which way it moves a threshold.", "threshold_shift_of_all_cells_V": {"mean": -0.093, "standard_error": 0.066, "cells": 123, "mean_from_the_stack_with_no_layer": 0.174}, "r2SCAN": {"vacuum_step_hafnia_less_silica_eV": -2.628, "slab_gap_eV": 1.998, "highest_filled_state_shares": {"Si": 0.04, "O": 0.94, "Hf": 0.0, "In": 0.02, "V": 0.0}, "lowest_empty_state_shares": {"Si": 0.0, "O": 0.24, "Hf": 0.03, "In": 0.01, "V": 0.73}, "threshold_shift_V": 0.696, "largest_force_left_eV_per_angstrom": 0.093, "dopants": {"In": {"effective_coordination_number": 4.36, "oxygen_bond_angstrom": 2.093, "share_of_its_oxygens_on_Si": 0.48, "share_of_its_oxygens_on_Hf": 0.61}, "V": {"effective_coordination_number": 3.79, "oxygen_bond_angstrom": 1.737, "share_of_its_oxygens_on_Si": 0.12, "share_of_its_oxygens_on_Hf": 0.38}}, "Si_O_Si_bridges": 41, "oxygens_on_one_Si": 14, "O_O_bonds": 0}, "structure_from_the_learned_potentials": {"cell_angstrom": [10.5, 10.5, 29.0], "elements": "Si O O O O Si Si O O O Si O Si O O Si Si O Si Si O O O O O O O Si O O Si O O O O O O O Si O Si Si O O Si O Si O O O O Si O O O O Si O O O Si O O Si O O Si O O Si Si Si O Hf Hf O O O O O O O O Hf O Hf O O O O O Hf O Hf O Hf O O O O O Hf Hf O O Hf Hf O O O O O Hf Hf O O O O Hf Hf O O O O Hf Hf O O O O Hf Hf O O Hf Hf O Hf Hf O O O Hf O O O O O O O In O In O O O O In V In O V In O O In", "tags": "0000010110110111001010101011001011000011011001010110110111100001101001002212221211111122212121211221211122121112221111221221121112222221122122111111111111111111111111", "positions_angstrom": [[2.89, 8.423, 5.648], [7.888, 6.806, 5.996], [8.286, 2.009, 6.974], [9.665, 8.575, 5.5], [4.387, 8.602, 5.073], [8.974, 2.715, 11.27], [6.776, 9.222, 8.53], [4.17, 3.524, 9.554], [1.078, 5.278, 13.152], [8.072, 8.752, 7.666], [3.398, 9.704, 16.516], [0.127, 5.574, 10.52], [1.938, 3.24, 6.715], [7.22, 0.093, 9.225], [6.095, 4.592, 12.349], [9.126, 5.278, 9.798], [1.843, 8.073, 8.189], [3.144, 2.26, 6.235], [8.086, 7.073, 12.084], [1.388, 6.0, 6.19], [5.969, 2.025, 10.414], [4.971, 0.527, 5.483], [2.419, 8.508, 15.922], [1.742, 9.541, 5.291], [8.687, 3.741, 10.028], [8.966, 5.626, 8.184], [8.154, 6.158, 10.746], [6.925, 3.488, 13.198], [0.643, 9.047, 7.648], [0.4, 2.81, 6.411], [0.55, 1.234, 9.962], [2.182, 4.626, 5.952], [4.184, 8.39, 11.487], [8.479, 3.397, 12.661], [7.006, 9.18, 5.238], [5.868, 2.868, 5.927], [1.496, 6.551, 7.721], [10.315, 5.756, 5.892], [3.069, 7.484, 12.171], [6.192, 8.248, 9.686], [8.16, 8.385, 6.071], [6.887, 0.735, 10.67], [8.252, 1.276, 11.267], [10.125, 0.452, 6.02], [8.85, 5.644, 6.561], [2.166, 1.54, 9.848], [0.329, 9.528, 6.11], [1.948, 8.23, 9.749], [4.987, 1.571, 7.986], [0.022, 2.388, 11.024], [2.617, 6.244, 11.253], [9.874, 1.693, 6.992], [0.181, 10.404, 10.667], [6.13, 10.121, 11.553], [2.157, 7.042, 5.213], [8.328, 6.479, 13.616], [5.754, 8.589, 11.217], [2.093, 3.827, 11.042], [3.836, 3.802, 14.324], [5.635, 9.435, 7.403], [4.702, 1.822, 6.394], [6.578, 3.609, 8.289], [3.113, 8.473, 7.265], [1.408, 5.189, 11.52], [9.15, 8.243, 11.921], [1.97, 3.516, 8.3], [2.627, 3.093, 9.708], [10.328, 1.296, 8.477], [8.047, 4.34, 6.097], [5.459, 2.709, 9.062], [7.188, 3.207, 6.819], [5.518, 9.542, 5.789], [3.51, 2.089, 22.1], [0.009, 0.619, 23.493], [5.283, 7.197, 18.617], [7.005, 2.088, 22.104], [5.254, 4.576, 23.87], [5.26, 7.017, 23.92], [5.204, 8.664, 20.194], [5.261, 9.826, 23.866], [4.191, 0.034, 15.415], [5.309, 5.965, 20.21], [8.856, 8.542, 20.223], [3.585, 9.977, 19.548], [4.182, 8.842, 17.743], [10.403, 4.634, 19.812], [0.006, 4.617, 21.912], [0.004, 7.34, 22.107], [0.014, 9.868, 21.908], [0.346, 0.964, 18.751], [1.762, 9.823, 23.864], [1.346, 7.384, 14.524], [3.506, 4.617, 21.914], [3.545, 4.791, 19.804], [0.007, 2.091, 22.106], [6.921, 4.637, 19.838], [1.805, 9.054, 20.078], [3.507, 7.338, 22.11], [8.755, 4.576, 23.868], [8.84, 3.311, 20.259], [7.011, 7.336, 22.101], [1.849, 2.183, 17.979], [7.133, 3.98, 16.634], [0.364, 6.267, 18.774], [1.761, 1.764, 23.916], [3.51, 0.618, 23.491], [5.043, 2.256, 18.556], [8.753, 7.021, 23.927], [7.056, 8.138, 18.357], [7.013, 2.955, 18.637], [8.559, 5.732, 19.746], [3.513, 9.863, 21.909], [7.008, 5.87, 23.497], [8.756, 3.206, 22.395], [5.127, 3.424, 20.257], [8.633, 0.593, 20.038], [10.278, 8.056, 15.378], [10.077, 0.216, 15.622], [7.006, 0.621, 23.495], [8.757, 8.456, 22.392], [5.61, 0.41, 19.032], [1.755, 4.573, 23.868], [8.761, 9.829, 23.86], [3.303, 6.439, 18.62], [9.018, 2.002, 18.504], [1.756, 8.454, 22.392], [6.083, 6.759, 15.199], [2.592, 0.156, 17.562], [0.132, 3.362, 18.301], [5.255, 1.769, 23.922], [5.256, 3.208, 22.395], [5.26, 8.454, 22.393], [1.751, 7.015, 23.922], [7.008, 9.866, 21.912], [0.002, 5.869, 23.498], [7.165, 9.766, 19.639], [1.776, 3.89, 20.29], [1.758, 3.206, 22.392], [3.504, 5.868, 23.5], [7.89, 8.728, 15.542], [8.755, 1.769, 23.922], [7.008, 4.614, 21.913], [10.402, 9.828, 19.753], [8.637, 2.809, 16.706], [1.625, 5.904, 15.845], [3.439, 3.573, 18.191], [6.884, 4.186, 14.704], [1.834, 2.494, 16.062], [3.285, 1.425, 19.491], [5.545, 2.608, 16.617], [8.935, 7.168, 18.358], [6.247, 5.391, 17.976], [5.021, 5.488, 13.813], [10.405, 8.719, 17.873], [6.208, 2.048, 13.394], [6.535, 7.586, 12.215], [1.683, 8.252, 12.645], [0.353, 8.495, 10.943], [9.37, 9.536, 16.375], [1.87, 4.101, 14.847], [8.435, 10.416, 17.662], [7.741, 7.042, 15.191], [1.67, 7.225, 17.557], [8.37, 6.059, 16.495], [3.504, 6.899, 13.643], [4.743, 1.937, 14.806]]}, "structure_after_r2SCAN": {"cell_angstrom": [10.5, 10.5, 29.0], "elements": "Si O O O O Si Si O O O Si O Si O O Si Si O Si Si O O O O O O O Si O O Si O O O O O O O Si O Si Si O O Si O Si O O O O Si O O O O Si O O O Si O O Si O O Si O O Si Si Si O Hf Hf O O O O O O O O Hf O Hf O O O O O Hf O Hf O Hf O O O O O Hf Hf O O Hf Hf O O O O O Hf Hf O O O O Hf Hf O O O O Hf Hf O O O O Hf Hf O O Hf Hf O Hf Hf O O O Hf O O O O O O O In O In O O O O In V In O V In O O In", "tags": "0000010110110111001010101011001011000011011001010110110111100001101001002212221211111122212121211221211122121112221111221221121112222221122122111111111111111111111111", "positions_angstrom": [[2.89, 8.423, 5.648], [7.888, 6.806, 5.996], [8.286, 2.009, 6.974], [9.665, 8.575, 5.5], [4.387, 8.602, 5.073], [9.03, 2.646, 11.167], [6.776, 9.222, 8.53], [4.191, 3.514, 9.552], [1.164, 5.248, 13.071], [8.072, 8.752, 7.666], [3.629, 9.501, 16.198], [0.108, 5.524, 10.504], [1.938, 3.24, 6.715], [7.214, 0.08, 9.235], [6.093, 4.533, 12.123], [9.128, 5.194, 9.747], [1.843, 8.073, 8.189], [3.144, 2.26, 6.235], [7.989, 7.025, 11.909], [1.388, 6.0, 6.19], [6.001, 2.01, 10.407], [4.971, 0.527, 5.483], [2.562, 8.357, 15.677], [1.742, 9.541, 5.291], [8.762, 3.632, 9.89], [8.966, 5.626, 8.184], [8.092, 6.02, 10.661], [6.946, 3.454, 12.976], [0.643, 9.047, 7.648], [0.4, 2.81, 6.411], [0.607, 1.194, 9.923], [2.182, 4.626, 5.952], [4.131, 8.446, 11.334], [8.516, 3.407, 12.498], [7.006, 9.18, 5.238], [5.868, 2.868, 5.927], [1.496, 6.551, 7.721], [10.315, 5.756, 5.892], [3.03, 7.468, 11.933], [6.205, 8.225, 9.664], [8.16, 8.385, 6.071], [6.9, 0.71, 10.685], [8.303, 1.213, 11.234], [10.125, 0.452, 6.02], [8.85, 5.644, 6.561], [2.222, 1.496, 9.79], [0.329, 9.528, 6.11], [1.923, 8.206, 9.756], [4.987, 1.571, 7.986], [0.084, 2.341, 10.994], [2.655, 6.161, 11.076], [9.874, 1.693, 6.992], [0.288, 10.379, 10.677], [6.147, 10.083, 11.567], [2.157, 7.042, 5.213], [8.361, 6.431, 13.401], [5.72, 8.581, 11.168], [2.11, 3.757, 11.023], [3.967, 3.776, 14.16], [5.635, 9.435, 7.403], [4.702, 1.822, 6.394], [6.578, 3.609, 8.289], [3.113, 8.473, 7.265], [1.437, 5.141, 11.423], [8.918, 8.288, 11.626], [1.97, 3.516, 8.3], [2.659, 3.056, 9.676], [10.328, 1.296, 8.477], [8.047, 4.34, 6.097], [5.477, 2.699, 9.058], [7.188, 3.207, 6.819], [5.518, 9.542, 5.789], [3.812, 1.864, 21.753], [0.311, 0.394, 23.146], [5.57, 6.968, 18.282], [7.308, 1.863, 21.757], [5.557, 4.351, 23.522], [5.563, 6.792, 23.573], [5.497, 8.436, 19.852], [5.564, 9.6, 23.519], [4.366, -0.151, 15.075], [5.619, 5.743, 19.893], [9.144, 8.328, 19.89], [3.889, 9.766, 19.214], [4.44, 8.601, 17.39], [10.7, 4.41, 19.459], [0.309, 4.391, 21.565], [0.306, 7.115, 21.76], [0.317, 9.642, 21.561], [0.624, 0.771, 18.422], [2.064, 9.598, 23.516], [1.473, 7.164, 14.322], [3.809, 4.392, 21.567], [3.854, 4.558, 19.471], [0.31, 1.866, 21.759], [7.215, 4.409, 19.498], [2.097, 8.814, 19.707], [3.81, 7.112, 21.763], [9.058, 4.351, 23.521], [9.146, 3.094, 19.916], [7.314, 7.111, 21.754], [2.144, 1.982, 17.716], [7.35, 3.765, 16.308], [0.676, 6.099, 18.537], [2.064, 1.539, 23.569], [3.812, 0.393, 23.144], [5.337, 2.018, 18.23], [9.056, 6.795, 23.58], [7.345, 7.898, 18.035], [7.301, 2.707, 18.316], [8.847, 5.484, 19.328], [3.816, 9.637, 21.562], [7.31, 5.645, 23.15], [9.058, 2.981, 22.048], [5.432, 3.191, 19.924], [8.93, 0.383, 19.713], [10.383, 7.88, 15.155], [10.25, 0.045, 15.289], [7.309, 0.396, 23.148], [9.059, 8.231, 22.045], [5.876, 0.168, 18.688], [2.057, 4.347, 23.521], [9.064, 9.604, 23.513], [3.596, 6.221, 18.346], [9.29, 1.794, 18.132], [2.059, 8.228, 22.045], [6.129, 6.687, 15.074], [2.909, -0.03, 17.296], [0.42, 3.173, 17.924], [5.558, 1.544, 23.575], [5.559, 2.983, 22.048], [5.563, 8.229, 22.046], [2.054, 6.79, 23.575], [7.31, 9.641, 21.564], [0.305, 5.643, 23.151], [7.463, 9.556, 19.271], [2.074, 3.616, 19.924], [2.061, 2.981, 22.045], [3.807, 5.643, 23.152], [8.011, 8.603, 15.3], [9.058, 1.544, 23.575], [7.311, 4.389, 21.566], [10.677, 9.638, 19.427], [8.891, 2.626, 16.353], [1.812, 5.752, 15.706], [3.751, 3.353, 17.86], [6.958, 4.184, 14.46], [2.174, 2.239, 15.773], [3.583, 1.214, 19.215], [5.796, 2.38, 16.296], [9.248, 6.963, 17.995], [6.463, 5.126, 17.668], [5.074, 5.498, 13.58], [10.646, 8.565, 17.571], [6.287, 1.998, 13.208], [6.424, 7.48, 12.135], [1.609, 8.118, 12.473], [0.23, 8.453, 10.833], [9.581, 9.349, 16.047], [2.017, 3.961, 14.714], [8.651, 10.239, 17.377], [7.799, 6.927, 14.993], [1.989, 7.127, 17.381], [8.534, 5.891, 16.198], [3.539, 6.892, 13.405], [4.762, 1.827, 14.554]]}, "run_times": ["melt and quench of 2 cells with the learned potential PET-MAD, 64 runs (166 atoms): 2,128 to 5,548 s each on 4 vCPUs (AMD EPYC, Intel Xeon).", "r²SCAN relaxation, 127 runs (166 atoms): 118 to 1,987 s each on 16 vCPUs (AMD EPYC, Intel Xeon).", "HSE06 single point, 4 runs (166 atoms): 522 to 996 s each on 16 vCPUs (AMD EPYC, Intel Xeon)."]}